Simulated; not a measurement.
{"formula": "C3H9Li2NO7S", "space_group": "P-1", "property": "Seebeck coefficient against doping and temperature", "of": {"carriers": "electrons"}, "method": {"name": "Boltzmann equation at a constant relaxation time, on HSE06's bands with spin–orbit coupling, as our own script fitted them to its levels and r²SCAN's", "program": "The DFT code and BoltzTraP2 26.3.1", "known_error": "In our only tests with gaps over 1 eV in r²SCAN, on three oxides and TiCoSb, whose gaps reach 2.2 eV, it fell short of all 14 measured coefficients, typically by a third. Our checks add no k-points between the lines that a note describes, so a value can occasionally be off by several times what they show, above all where many bands cross near an edge, as in a supercell."}, "notes": ["Each mass is that of one parabolic band with as many electrons and the same conductivity or Seebeck coefficient.", "While one sign of carrier conducts, the coefficient depends on how the relaxation time changes with energy, and not on its length. The second set of values has scattering in proportion to the density of states, which in doped crystals missed measurements by more, nearly always falling short, and sometimes had the wrong sign.", "The highest power factor is sought among the dopings of 10¹⁷ to 10²¹ per cm³ that give the coefficient the carriers' own sign, and leave the Fermi level within 0.5 eV of the gap.", "Doping only moves the Fermi level in the static crystal's bands, which is crude at 10²¹ per cm³. Phonon drag and polarons are left out, and whether the crystal can be so doped or so heated isn't calculated.", "The remaining notes are on the crystal's structure and ground state.", "The gap in r²SCAN+rVV10 is typically 20 to 30% too narrow, by our tests."], "caution": "Some of these results are doubtful; see the notes after them.", "values": {"net_doping_per_cm3": [1e+18, 1e+19, 1e+20, 1e+21], "seebeck_coefficient_microvolt_per_K": {"300 K": [-706, -507, -308, -100], "600 K": [-732, -534, -334, -126], "900 K": [-752, -554, -355, -150]}, "seebeck_coefficient_with_scattering_by_density_of_states_microvolt_per_K": {"300 K": [-707, -509, -310, -104], "600 K": [-736, -537, -338, -130], "900 K": [-803, -605, -407, -222]}, "seebeck_coefficient_by_axis_microvolt_per_K": {"best conducting": {"300 K": [-712, -513, -314, -101], "600 K": [-730, -531, -332, -120], "900 K": [-744, -545, -346, -138]}, "second": {"300 K": [-683, -484, -287, -110], "600 K": [-755, -557, -359, -165], "900 K": [-790, -592, -394, -196]}, "third": {"300 K": [-668, -470, -271, -69], "600 K": [-725, -526, -328, -131], "900 K": [-791, -593, -396, -212]}}, "conductivity_over_relaxation_time_1e18_per_ohm_m_s": {"300 K": [0.0024, 0.024, 0.24, 2.0], "600 K": [0.0016, 0.016, 0.15, 1.3], "900 K": [0.0011, 0.011, 0.11, 0.91]}, "conductivity_over_relaxation_time_by_axis_1e18_per_ohm_m_s": {"best conducting": {"300 K": [0.006, 0.06, 0.59, 5.2], "600 K": [0.004, 0.04, 0.39, 3.2], "900 K": [0.0027, 0.027, 0.27, 2.2]}, "second": {"300 K": [0.0008, 0.0079, 0.076, 0.54], "600 K": [0.00052, 0.0052, 0.052, 0.46], "900 K": [0.00042, 0.0042, 0.042, 0.39]}, "third": {"300 K": [0.00044, 0.0044, 0.042, 0.25], "600 K": [0.00024, 0.0024, 0.023, 0.17], "900 K": [0.00018, 0.0018, 0.017, 0.15]}}, "fermi_level_above_the_conduction_band_bottom_eV": {"300 K": [-0.17, -0.11, -0.05, 0.03], "600 K": [-0.37, -0.25, -0.13, 0.0], "900 K": [-0.59, -0.41, -0.23, -0.04]}, "conductivity_mass_in_electron_masses": {"300 K": [12, 12, 12, 14], "600 K": [18, 18, 18, 22], "900 K": [26, 26, 26, 31]}, "seebeck_mass_in_electron_masses": {"300 K": [5.2, 5.2, 5.0, 3.6], "600 K": [3.2, 3.2, 3.1, 2.4], "900 K": [2.5, 2.5, 2.4, 2.0]}, "highest_power_factor_over_relaxation_time_1e10_W_per_m_K2_s": {"300 K": 3.1, "600 K": 2.6, "900 K": 2.3}, "doping_at_that_power_factor_per_cm3": {"300 K": 4e+20, "600 K": 4e+20, "900 K": 6e+20}, "seebeck_coefficient_at_that_power_factor_microvolt_per_K": {"300 K": -193, "600 K": -202, "900 K": -203}, "gap_of_these_bands_eV": 7.19}, "structure": {"cell": {"a": 5.042, "b": 9.227, "c": 9.647, "alpha": 63.76, "beta": 82.8, "gamma": 86.25}, "sites": [["Li", "2i", 0.2289, 0.249, 0.1909], ["Li", "2i", 0.2389, 0.882, 0.9109], ["C", "2i", 0.258, 0.702, 0.4609], ["C", "2i", 0.2958, 0.8131, 0.6553], ["C", "2i", 0.4389, 0.733, 0.5585], ["O", "2i", 0.0518, 0.8487, 0.6428], ["O", "2i", 0.1362, 0.1697, 0.045], ["O", "2i", 0.221, 0.476, 0.1053], ["O", "2i", 0.1968, 0.3879, 0.7824], ["O", "2i", 0.2783, 0.1119, 0.8244], ["O", "2i", 0.4204, 0.7594, 0.0898], ["O", "2i", 0.4299, 0.8398, 0.7437], ["N", "2i", 0.1771, 0.8583, 0.3352], ["H", "2i", 0.0342, 0.8449, 0.2738], ["H", "2i", 0.0536, 0.5217, 0.1333], ["H", "2i", 0.0779, 0.6398, 0.5313], ["H", "2i", 0.0975, 0.9377, 0.3786], ["H", "2i", 0.3592, 0.631, 0.4046], ["H", "2i", 0.3422, 0.9098, 0.258], ["H", "2i", 0.352, 0.5524, 0.0976], ["H", "2i", 0.3919, 0.1916, 0.5142], ["H", "2i", 0.5227, 0.6187, 0.6388], ["S", "2i", 0.2963, 0.2302, 0.8896]], "relaxed_in": "r²SCAN+rVV10", "starting_structure": "a measured one from the Crystallography Open Database"}, "ground_state": {"method": "r²SCAN+rVV10", "program": "dft", "energy_above_hull_meV_per_atom": 60, "magnetic_order": "none"}, "notes_on_the_results": {"notes": ["The electrons are so heavy that they may hop rather than move in bands, which the calculation assumes.", "The bands are r²SCAN's, corrected by a fit to HSE06's own levels at 38 k-points. Near the edges the fit misses a point that is left out of it by about 5 meV, on average.", "The bands have a gap of 7.19 eV, against a gap of 5.86 eV in r²SCAN with spin–orbit coupling.", "Within 0.3 eV of their bottom, the conduction bands have minima at the zone-boundary point k = (0, 0, 0.5) (one valley) and at the zone-boundary point k = (0.5, 0, 0) (one valley, 0.22 eV higher). Here k is in the reciprocal axes of the conventional cell. Valleys with a barrier of under 15 meV between them count as one. Where two bands cross, the interpolation can make the crossing look like a valley.", "The sums count the calculated bands' states within 1.2 eV of the band edges, with BoltzTraP2's limit on the Fermi function's argument (fd._FD_XMAX) set to 60. For the second set, our script finds the mean squared velocity at each energy in bins of 0.005 meV, on up to eight randomly shifted k-meshes.", "BoltzTraP2 interpolated the bands from 452 k-points that symmetry leaves distinct, and misses further points near the edges by about 1 meV. The crystal's lattice planes lie up to 8.6 Å apart, so each k-point near a band edge was put on a line of 16 across the zone, at right angles to those planes. As a check, the sums were repeated with lines of half as many, and with a Fourier series that is smoother from one line to the next, each time with other random shifts. That changes the given tables of Seebeck coefficients and conductivities by 1% or less, with a coefficient's size taken as at least 86 μV/K and at most 500.", "The values without an axis are for grains of all orientations side by side. In so low a symmetry the axes are the conductivity's principal ones, which are found anew at each doping and temperature. It can conduct under 5% as well along the third as it does at best, so the coefficient there is of little use.", "The remaining notes are on the crystal's structure and ground state.", "The crystal's relaxation moved far from the starting structure.", "Its volume ends 5% smaller than in the measured structure from which it began. The calculation leaves out thermal and zero-point expansion."]}, "run_times": {"this_property": ["r²SCAN single point, 2 runs (46 atoms): 7 s (36 k-points) and 18 s (112 k-points) on 16 vCPUs (AMD EPYC).", "r²SCAN single point with band energies, 2 runs (46 atoms, 36 k-points): 11 s (bands at 29 k-points) and 19 s (bands at 113 k-points) on 16 vCPUs (AMD EPYC).", "r²SCAN+SOC single point with band energies, 3 runs (46 atoms, 36 k-points): from 12 s (bands at 8 k-points) to 90 s (bands at 58 k-points) on 16 vCPUs, summing to 2.1 min.", "Gaussian-process model of a hybrid's correction to the bands, 3 runs: 1 to 2 s each on 4 vCPUs (AMD EPYC), summing to 4 s.", "HSE06+SOC single point with band energies, 3 runs (46 atoms, 12 k-points, light settings): from 2.1 min to 3.0 min (both of those: bands at 9 k-points) on 32 vCPUs (Intel Xeon), summing to 7.2 min.", "r²SCAN+SOC single point with band energies, 5 runs (46 atoms, 36 k-points, bands at 80 k-points): 80 s to 2.8 min each on 16 vCPUs (Intel Xeon), summing to 9.8 min.", "BoltzTraP2, band interpolation and Boltzmann transport, 3 runs (46 atoms, 18 bands): from 31 s (228 irreducible k-points) to 37 s (452 irreducible k-points) on 4 vCPUs (AMD EPYC), summing to 1.7 min.", "BoltzTraP2, band interpolation and search for valleys (46 atoms, 18 bands, 58 irreducible k-points): 3 s on 4 vCPUs (AMD EPYC).", "Together these used 7.4 vCPU-hours."]}}